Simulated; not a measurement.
{"formula": "SrZn2MnF8", "space_group": "I-4", "property": "effective masses", "method": {"name": "r²SCAN+U without spin–orbit coupling or phonons, as the bare bands' conductivity masses, averaged over each edge's carriers at 300 K", "program": "The DFT code and BoltzTraP2 26.3.1"}, "notes": ["A carrier's mass is the harmonic mean over directions.", "The distance to the next band is the least at one k-point, among the states within 0.1 eV of the edge.", "A density-of-states mass is that of one band with both spins which would hold as many carriers.", "The moments are held in their order, which a real crystal may have lost at 300 K. Another order, even of nearly the same energy, can halve or double a heavy mass.", "Values are capped at 50 mₑ. A heavier mass is only rough, and the interpolation's noise can make it far too light.", "These masses can depend strongly on the U, and with the same U two codes differed by a quarter in one of our tests. Real carriers in such a crystal may hop as small polarons, which are left out.", "Coordinates of k are in the reciprocal axes of the conventional cell.", "The remaining notes are on the crystal's structure and ground state.", "In our tests on five chlorides and bromides, the gap in r²SCAN with a U was up to 1.5 eV too narrow. We have tested no fluoride, whose gap may be several eV too narrow.", "r²SCAN+U can choose the wrong magnetic order, or give one to a crystal that really has none."], "caution": "Some of these results are doubtful; see the notes after them.", "structure": {"cell": {"a": 5.276, "c": 11.105}, "sites": [["Sr", "2a", 0, 0, 0], ["Zn", "2b", 0, 0, 0.5], ["Zn", "2c", 0, 0.5, 0.25], ["Mn", "2d", 0, 0.5, 0.75], ["F", "8g", 0.1612, 0.2614, 0.5934], ["F", "8g", 0.1925, 0.7601, 0.1695]], "relaxed_in": "r²SCAN+U (U = 1.7 eV on Mn)", "starting_structure": "a calculated one from the Alexandria database"}, "values": {"electron_mass_mₑ": 0.51, "electron_masses_by_direction_mₑ": {"in the ab plane": 0.5, "along c": 0.53}, "electron_density_of_states_mass_mₑ": 0.32, "effective_density_of_conduction_states_at_300_K_per_cm3": 4.5e+18, "conduction_bottom_at": "Γ", "distance_to_the_next_conduction_band_of_its_spin_eV": 3.94, "distance_to_the_conduction_bottom_of_the_other_spin_eV": 0.3, "hole_mass_mₑ": 13, "hole_masses_by_direction_mₑ": {"in the ab plane": 8.9, "along c": "over 50"}, "hole_density_of_states_mass_mₑ": 13, "effective_density_of_valence_states_at_300_K_per_cm3": 1.2e+21, "valence_top_at": "near k = (0.04, 0.44, 0.08)", "distance_to_the_next_valence_band_of_its_spin_eV": 0.06, "distance_to_the_valence_top_of_the_other_spin_eV": 1.21}, "ground_state": {"method": "r²SCAN+U", "program": "dft", "energy_above_hull_meV_per_atom": 44, "magnetic_order": "ferromagnetic", "kind_of_order_is_decided_in_this_method": false}, "notes_on_the_results": {"notes": ["Holes, whose edge lies at a point near k = (0.04, 0.44, 0.08): 8.87 mₑ in the ab plane and 130 along c, with a harmonic mean of 12.9. Their density-of-states mass, that of one band with both spins which would hold as many carriers as all their valleys do, is 13.1 mₑ. At the edge's own wavevector, the next band of its spin lies 0.24 eV lower. Among the states within 0.1 eV of the edge, that vertical distance falls to about 0.06 eV. The other spin's edge lies about 1.21 eV lower.", "The remaining notes are on the crystal's structure and ground state.", "The magnetic order is undecided, since the lowest states are too close to rank with confidence.", "The gap depends on the order: in r²SCAN+U and on the same k-points, another state, with opposed spins and no net moment, has a gap that is 0.20 eV wider."], "on_the_method": {"known_error": "We have no test on magnets or on bands as narrow as its holes', whose masses depend strongly on the functional and the U, and whose real carriers often hop as small polarons."}}, "run_times": {"this_property": ["r²SCAN+U single point with band energies, 5 runs (12 atoms, 256 k-points, spin-polarised): from 20 s (bands at 67 k-points) to 52 s (bands at 320 k-points) on 16 vCPUs (AMD EPYC), summing to 2.6 min.", "r²SCAN+U single point with band energies (12 atoms, 256 k-points, bands at 1 k-point, spin-polarised): 27 s on 4 vCPUs (AMD EPYC).", "BoltzTraP2, band interpolation and Boltzmann transport (12 atoms, 5 bands, 364 irreducible k-points): 7 s on 4 vCPUs (Intel Xeon).", "Together these used 44 vCPU-minutes."]}}